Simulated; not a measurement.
{"property": "adsorption energy", "adsorbate": "CH3", "adsorbate_name": "methyl radical", "adsorbate_formula": "CH3", "surface": "bare monoclinic HfO₂(-111)", "series": ["Adsorption of CHx on bare monoclinic HfO₂(-111), changing the number of H", "Adsorption of the radicals CH3, NH2, OH and F on bare monoclinic HfO₂(-111), changing the element", "Adsorption of CH3 on bare oxides, changing the oxide", "Adsorption of CH3 on monoclinic HfO₂(-111), changing how the surface is ended"], "definition": "The energy of the slab with one adsorbate, less those of the relaxed clean slab and the free adsorbate, so that a negative one means binding. It has no zero-point, thermal or spin–orbit term.", "method": "Plane-wave PAW DFT, with a dipole correction and Gaussian smearing of 0.01 eV, extrapolated to none. r²SCAN+rVV10 relaxed the slabs at a cutoff of 570 eV with the Γ point. rev-vdW-DF2, RPBE-D3, HSE06-D3 and ωB97M-V are self-consistent single points on those structures, at 510 eV (570 for ωB97M-V). D3 is the dftd3 library's, with zero damping for RPBE and Becke–Johnson damping for HSE06. The free adsorbate is in a box, at Γ. The DFT code's cutoffs are the middle of a smooth edge, and its single points have its search for lower electronic states. Its runs with the adsorbate are spin-polarised, with the total moment held.", "slab": "The slab was cut from the bulk crystal, with 3 trilayers, of which the lowest is held. Its back is bare and relaxed. Its cell has 72 O and 36 Hf, and one adsorbate on one side, which is 0.76 per nm².", "search": "The learned potential PET-MAD with D3 proposed poses from 80 starts and 48 further moves. DFT took a few steps in 11 trials, and went on to relax 5. The search was for the whole molecule, and didn't look for its reactions, whose products may lie much lower. Starts were put in contact, so a barrier may lie between the gas and a structure here.", "known_errors": "Against 25 measured energies of small molecules on bare MgO, TiO₂ and ZnO, r²SCAN+rVV10 passed our check. It missed them by 0.12 eV on average (20% of their mean), always binding too strongly, and changes between like cases by 0.08 eV (23%). The other methods' errors in the energies were 9% in rev-vdW-DF2, 17% in RPBE-D3, 24% in HSE06-D3 and 19% in ωB97M-V. None of those adsorbates was a radical or a reactive fragment, so this case counts as unchecked. In 76 adsorptions of molecules on silicon and, less often, its oxide and nitride, mostly weak ones, the mean differences from our values corrected to CCSD(T) were 8% (0.05 eV) for r²SCAN+rVV10, 10% for rev-vdW-DF2, 12% for ωB97M-V, 15% for RPBE-D3 and 17% for HSE06-D3. In 70 random cases, two searches that were at least as thorough as this one differed by over 0.05 eV in five (by up to 1.2 eV, or about 50%), and in a sixth only one of them found a minimum with the molecule whole. So a lower structure is missed in a few per cent or more. In 25 cases, 1.3 to 2 times the area moved the energy by 0.02 eV on average (1%), and 0.19 at most. In 27 cases on nine crystalline faces, a slab half as thick again moved it by 0.01 eV on average (1%) and 0.08 at most, but on rutile TiO₂(110) the thickness moved it by up to 0.3 eV (12%).", "adsorption_energy_eV": {"r²SCAN+rVV10": -0.52, "rev-vdW-DF2": -0.48, "RPBE-D3": -0.44, "HSE06-D3": -0.51, "ωB97M-V": -0.51}, "agreement": "The 5 functionals agree on the sign. They span 0.08 eV, or 15% of r²SCAN+rVV10's value.", "in_r²SCAN+rVV10": {"geometry": {"about": "A bond here is a distance within 0.4 Å of the sum of two covalent radii, or 0.3 Å with H.", "binding": "Its C is bonded to 1 Hf of the surface.", "bonds_to_the_surface": {"adsorbate C (which had bonds to 3 H) to surface Hf (which had bonds to 6 O)": {"ang": [2.75], "bond_index_ICOBI": [0.19]}}, "height_of_its_lowest_C_over_the_outermost_O_ang": 1.57, "its_most_changed_bonds_free_and_adsorbed_ang": {"C–H": [[1.078, 1.084], [1.078, 1.082], [1.078, 1.082]]}, "angles_free_and_adsorbed_deg": {"at its bonded C": [[120.0, 120.0, 120.0], [118.3, 119.5, 120.1]]}, "largest_move_in_the_slab_but_for_H_ang": {"Hf": 0.05}, "shortest_distance_to_its_periodic_images_ang": 10.29}, "parts_of_the_energy_eV": {"straining_the_slab": 0.04, "straining_the_adsorbate": 0.01, "joining_the_two_in_those_shapes": -0.57}, "rVV10's_term_within_the_whole_eV": -0.14, "bader_charges_e": {"net_on_the_adsorbate's_atoms": 0.03, "at_its_closest_bonds_before_and_after": {"adsorbate C (which had bonds to 3 H)": [-0.1, -0.19], "surface Hf (which had bonds to 6 O)": [2.69, 2.68]}}, "dipole_of_the_free_adsorbate_debye": 0.0, "shift_of_the_vacuum_level_on_adsorption_eV": -0.24, "moments_muB": {"free_adsorbate": 1.0, "clean_slab": 0.0, "slab_with_the_adsorbate": 1.0, "of_which_on_the_adsorbate_by_hirshfeld": 0.81}, "vibrations": {"about": "Harmonic and unscaled. The slab is fixed. Modes against the surface are rough, and those under 100 cm⁻¹ aren't listed.", "free_per_cm": [3295, 3294, 3111, 1401, 1401, 552], "adsorbed_per_cm": [3258, 3247, 3064, 1407, 1398, 813, 338, 271, 193, 185, 104], "change_of_zero_point_energy_on_adsorption_eV": 0.08}, "other_relaxed_structures": [{"binding": "Its C is bonded to 1 O of the surface.", "closest_bonds": ["adsorbate C (which had bonds to 3 H) to surface O (which had bonds to 2 Hf), 1.42 Å"], "energy_from_the_same_zero_eV": -0.05}], "structure": {"about": "In Å, from the slab's nearest atom, with z along the outward normal.", "cell_ang": [[11.87, 0.0, 0.0], [-4.945, 11.033, 0.0], [0.0, 0.0, 26.0]], "adsorbate": ["C -1.58 -2.80 1.57", "H -2.61 -2.70 1.88", "H -0.99 -1.90 1.39", "H -1.08 -3.75 1.71"], "nearest_atoms_of_the_slab": ["O 0.00 0.00 0.00", "Hf -2.11 -3.04 -1.12", "O -2.72 -0.94 -0.55", "O -0.09 -2.47 -1.18", "O -0.88 -4.79 -0.95", "O -3.31 -4.60 -0.45", "Hf -1.51 0.90 -0.91", "Hf 1.10 -0.80 -1.44", "Hf 1.03 -4.25 -1.46", "Hf -2.16 -6.46 -0.91"]}}, "orbital_levels_from_the_vacuum_eV": {"about": "A thin slab's edges differ from a thick crystal's, and may be those of either face. An empty level within 1.2 eV of the vacuum is left out.", "r²SCAN+rVV10": {"clean_slab_over_the_whole_zone": {"highest_filled": -6.84, "lowest_empty": -2.36}, "free_adsorbate": {"highest_filled": -5.86, "lowest_empty": -2.01}, "clean_slab_on_the_mesh": {"highest_filled": -6.86, "lowest_empty": -2.3}, "with_the_adsorbate_on_the_mesh": {"highest_filled": -6.63, "lowest_empty": -3.9, "shares_of_those_on_the_adsorbate": [0.0, 0.79]}}, "HSE06": {"clean_slab_over_the_whole_zone": {"highest_filled": -7.52, "lowest_empty": -1.91}, "free_adsorbate": {"highest_filled": -6.41, "lowest_empty": -2.01}, "with_the_adsorbate_on_the_mesh": {"highest_filled": -7.3, "lowest_empty": -3.64, "shares_of_those_on_the_adsorbate": [0.0, 0.8]}}}, "runs_below": "They are those on the slab with its adsorbate, and any that ran out of memory. The references' had like inputs, and are left out with their warnings. The first steps were stopped after six on purpose, which the DFT code can call a failure.", "run_times": ["search for poses with the learned potential PET-MAD-S 1.6.0 and D3 (112 atoms): 1,316 s on 16 vCPUs (AMD EPYC).", "r²SCAN+rVV10 first steps from several poses in the DFT code, 3 runs (112 atoms): 765 to 1,795 s each on 8 vCPUs (Intel Xeon).", "r²SCAN+rVV10 relaxation, 5 runs (112 atoms): 445 to 1,590 s each on 8 vCPUs (AMD EPYC, Intel Xeon).", "r²SCAN+rVV10 forces at displaced structures, for vibrations, in the DFT code (112 atoms): 2,115 s on 8 vCPUs (AMD EPYC).", "r²SCAN+rVV10 single point, 2 runs (112 atoms): 335 to 941 s each on 8 vCPUs (AMD EPYC, Intel Xeon).", "rev-vdW-DF2 and RPBE single points (112 atoms): 332 s on 8 vCPUs (AMD EPYC).", "run in the DFT code that needed more memory, 2 runs: 564 to 1,207 s each on 8 vCPUs (AMD EPYC, Intel Xeon).", "HSE06 single point (112 atoms): 1,326 s on 16 vCPUs (Intel Xeon).", "run in the DFT code that needed more memory: 2,812 s on 16 vCPUs (Intel Xeon).", "ωB97M-V single point (112 atoms): 2,653 s on 32 vCPUs (Intel Xeon)."]}